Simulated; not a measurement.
{"material": "amorphous Ca₆₀Al₂₀Ga₂₀", "nominal_atomic_percent": {"Al": 20.0, "Ca": 60.0, "Ga": 20.0}, "how_its_cells_were_made": "The learned potential PET-MAD-S 1.6 cooled 6 melts of about 100 atoms (starting temperature 1400 to 1600 K) at 16 to 17 K/ps, with its pressure corrected to DFT's, to 45% of their starting temperature, and then to 300 K in a few ps. VASP, in r²SCAN at one k-point, without spin, then relaxed each glass's atoms and volume at 0 K. So fast a quench leaves more disorder than a real glass has, and the composition may really crystallise or unmix.", "cells": 6, "density": {"method": "The volume that VASP's r²SCAN gave after the learned potential's quench.", "known_error": "Against 31 measured amorphous metals it was 3% high on average, and its root-mean-square error in a change was 9%.", "g_per_cm3": 2.4}, "resistivity": {"method": "Calculated by the Kubo–Greenwood formula, in r²SCAN without spin, by our plane-wave PAW DFT code, at 500 eV on a shifted 3×3×3 mesh. The formula's delta function is broadened to a half-width of 0.1 eV at 1/e of its height. The cells' conductivities are averaged over the axes and then over the cells. The structure is VASP's relaxed one, with no thermal motion, so the temperature enters only by the Fermi function. Spin–orbit coupling, localisation beyond the cell, and a real sample's impurities, voids and surfaces are left out.", "known_error": "It narrowly missed our bar on 93 measured amorphous metals with under 40% of Mn, Fe and Co. It was about 10% low on average, and the root-mean-square error of the logarithm was 26% (32% among films), against 53% for one constant. By a split made afterwards, the 71 that are based on transition metals give 21% against 28%, with 83% of clearly different pairs in the right order, where our bar is 85%. All ten that measure over 300 µΩ cm came out at 0.4 to 0.7 of that. Only one of the 93 held nitrogen, and none was a boride or phosphide of an early transition metal.", "numerical_tests": "In tests on other cells, a 4×4×4 mesh moved seven resistivities by −2 to +7%. In PBEsol, 200 atoms moved three glasses' by about 1%, and raised a better conductor's by 19%. Our own sum on VASP's matrix elements agreed within 3% in three cells, in r²SCAN and PBEsol.", "cautions": ["Some of these results are doubtful; see the notes after them."], "at_300_k_microohm_cm": 282.0, "its_standard_error_over_the_cells": 8.0, "by_cell_microohm_cm": {"1": 273.0, "2": 276.0, "3": 265.0, "4": 319.0, "5": 276.0, "6": 288.0}, "at_other_broadenings_microohm_cm": {"0.05 eV": 298.0, "0.2 eV": 262.0, "0.4 eV": 239.0}, "notes_on_the_results": {"cautions": ["In cells 1, 3, 4, 5 and 6, the program found no broadening at which the conductivity is level at 300 K.", "The ten checked alloys that were calculated at over 200 µΩ cm came out at 0.5 to 1.4 of their measured values, and mostly too low."]}}, "thermal_conductivity": {"method": "The electrons' part is from the same Kubo–Greenwood sums, in r²SCAN without spin, by our plane-wave PAW DFT code. The vibrations' part is by the harmonic theory of Allen and Feldman, in r²SCAN without spin, by our plane-wave PAW DFT code. That relaxed the atoms of cells 1 and 2 again, and found the force constants by perturbation theory, at 500 eV and Γ with the levels smeared by 0.2 eV. They were interpolated to 4×4×4 wavevectors, and the theory's delta function was given a standard deviation of 0.45 meV. The structure is frozen at every temperature. Anharmonicity and the long free paths of sound waves are left out.", "known_error": "It failed our check on 17 totals from laboratories, with a root-mean-square error of the logarithm of 44%, against 42% for a guess from one resistivity for all. Without one paper's three Fe–Sn films, whose values are indirect, those are 27 and 39%. By a split made afterwards, the seven non-magnetic ones, all bulk glasses of Zr or Pd, give 9 and 15%, but are too few to judge by. The electrons' part has the resistivity's error. In five non-magnetic glasses the vibrations' part was 0.4 to 0.8 of what the measured total leaves after the Wiedemann–Franz law. Only room temperature was compared.", "total_at_300_k_w_per_m_k": 3.03, "electrons_part_at_300_k_w_per_m_k": 2.64, "their_lorenz_number_v2_per_k2": 2.48e-08, "vibrations_part_at_300_k_w_per_m_k": 0.39, "total_by_temperature_w_per_m_k": {"100 K": 1.19, "150 K": 1.66, "200 K": 2.12, "250 K": 2.57, "300 K": 3.03, "400 K": 3.96, "500 K": 4.92, "600 K": 5.9}}, "thermopower": {"method": "The same Kubo–Greenwood sums, in r²SCAN without spin, by our plane-wave PAW DFT code.", "known_error": "It isn't converged in the mesh or the broadening, and halving or doubling that flipped its sign in about a third of 270 alloys. In three papers' nine glasses, eight of them based on Ca or Ga, its sign was right, and its root-mean-square error was 4 µV/K, against 6 for guessing zero. It didn't follow their changes with composition.", "at_300_k_microvolt_per_k": 1.4, "its_standard_error_over_the_cells": 2.0, "at_other_broadenings_microvolt_per_k": {"0.05 eV": -1.2, "0.2 eV": 3.2}}, "density_of_states": {"method": "Our sums over the same levels, in r²SCAN without spin, by our plane-wave PAW DFT code, each broadened by exp(−x²/s²) with s = 0.15 eV, and counting both spins.", "known_error": "It wasn't checked against measurements. A measured Sommerfeld coefficient is larger than the bare one, by the electrons' coupling to vibrations and spins.", "at_the_fermi_level_per_ev_and_atom": 0.59, "bare_sommerfeld_coefficient_mj_per_k2_and_mole_of_atoms": 1.4, "by_depth_below_the_fermi_level_per_ev_and_atom": {"0.5 eV": 0.67, "1 eV": 0.64, "1.5 eV": 0.54, "2 eV": 0.46, "2.5 eV": 0.39, "3 eV": 0.22, "3.5 eV": 0.12, "4 eV": 0.2, "4.5 eV": 0.16, "5 eV": 0.19, "5.5 eV": 0.14, "6 eV": 0.18, "6.5 eV": 0.14, "7 eV": 0.16, "7.5 eV": 0.12, "8 eV": 0.1}}, "thermodynamics": {"method": "Our harmonic sums over the modes of cells 1 and 2, in r²SCAN without spin, by our plane-wave PAW DFT code, at constant volume and with no part for electrons or spins.", "known_error": "They weren't checked against measurements. They leave out anharmonicity, expansion, the glass transition and the configurational entropy.", "heat_capacity_j_per_g_k": {"100 K": 0.408, "150 K": 0.486, "200 K": 0.521, "250 K": 0.539, "300 K": 0.55, "400 K": 0.56, "500 K": 0.566, "600 K": 0.568}, "vibrational_entropy_at_300_k_j_per_k_and_mole_of_atoms": 38.2, "zero_point_energy_mev_per_atom": 26.2}, "run_times": ["r²SCAN ground state and Kubo–Greenwood sums in our DFT code, 6 runs (100 atoms): 456 to 499 s each on 16 vCPUs (AMD EPYC).", "r²SCAN relaxation, perturbation theory and Allen–Feldman sums in our DFT code, 2 runs (100 atoms): 3,072 to 3,102 s each on 16 vCPUs (AMD EPYC)."]}